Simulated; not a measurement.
{"formula": "Hf4CuC2", "space_group": "Cmcm", "property": "electric field gradients and quadrupole couplings", "method": {"name": "r²SCAN", "program": "dft", "known_error": "In our tests on 74 crystals, 83 quadrupole couplings of various elements lay typically 10% from the measured ones, and within 25% four times in five, though small ones can be far off."}, "notes": ["The gradients are for atoms at rest. Vzz is the tensor's principal value of largest size. A coupling is the size of eQVzz/h, for the isotope's tabulated quadrupole moment Q (Stone, IAEA, INDC(NDS)-0833, 2021). A site's number counts its element's sites in the structure's order.", "Spin–orbit coupling is left out, which can move the gradients at and beside Hf. In our tests it moved some heavy elements' by next to nothing, and Bi's in Bi₂Se₃ by over half."], "caution": "Some of these results are doubtful; see the notes after them.", "structure": {"cell": {"a": 3.334, "b": 11.046, "c": 11.67}, "sites": [["Hf", "4a", 0, 0, 0], ["Hf", "4c", 0, 0.4327, 0.25], ["Hf", "8f", 0, 0.2643, 0.6099], ["Cu", "4c", 0, 0.1137, 0.25], ["C", "8f", 0, 0.3639, 0.059]], "relaxed_in": "r²SCAN", "starting_structure": "a calculated one from the Alexandria database"}, "values": {"sites": {"Hf1": {"Vzz_1e21_V_per_m2": 29.1, "asymmetry": 0.12, "isotope": "177Hf", "quadrupole_coupling_size_MHz": 2375, "highest_NQR_line_MHz": 508}, "Hf2": {"Vzz_1e21_V_per_m2": -14.4, "asymmetry": 0.56, "isotope": "177Hf", "quadrupole_coupling_size_MHz": 1172, "highest_NQR_line_MHz": 243}, "Hf3": {"Vzz_1e21_V_per_m2": -6.01, "asymmetry": 0.27, "isotope": "177Hf", "quadrupole_coupling_size_MHz": 490, "highest_NQR_line_MHz": 104}, "Cu": {"Vzz_1e21_V_per_m2": -4.41, "asymmetry": 0.28, "Vzz_axis": "along c", "isotope": "63Cu", "quadrupole_coupling_size_MHz": 23.4, "highest_NQR_line_MHz": 11.9}, "C": {"Vzz_1e21_V_per_m2": -0.3, "asymmetry": 0.54}}}, "ground_state": {"method": "r²SCAN", "program": "dft", "energy_above_hull_meV_per_atom": 28, "magnetic_order": "none"}, "notes_on_the_results": {"notes": ["By Löwdin's projections, Cu's d orbitals hold 9.59 electrons, and dxy + dx²−y² − (dxz + dyz)/2 − dz² is 0.00, with z along the axis of Vzz. These counts move charge from anions to cations, so they compare only between sites with like neighbours, and to about 0.03 electron. A positive imbalance makes Vzz more positive, but uneven p orbitals, which aren't counted, often outweigh it.", "At Hf1, Hf2, Hf3 and C, a coarser mesh of k-points may change the gradient by up to a quarter, or by 0.04 × 10²¹ V/m² where it is small."]}, "run_times": {"this_property": ["r²SCAN single point with electric field gradients, 2 runs (14 atoms): 37 s (450 k-points) and 69 s (882 k-points) on 16 vCPUs (Intel Xeon).", "r²SCAN single point (14 atoms, 450 k-points): 29 s on 16 vCPUs (Intel Xeon).", "Together these used 36 vCPU-minutes."]}}